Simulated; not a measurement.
{"formula": "Ce2Ni2Sn", "space_group": "Immm", "property": "magnetic ground state among collinear orders", "method": {"name": "r²SCAN", "program": "dft", "known_error": "On compounds of Ce, Yb and the actinides in our tests, it told rightly whether a magnet has a net moment or is an antiferromagnet in 29 of 41, and gave moments to 30 of 43 that have no magnetic order."}, "notes": ["The moments are spins alone, and a site's is that within a sphere whose radius is about 0.4 of its atom's shortest bond.", "The values with spin–orbit coupling rest on a further run, with no atom moved and the spins started along c. All the others leave it out. A small change in Ce's spin doesn't show that the coupling matters little.", "The polarisation is averaged over about 0.1 eV.", "Moments that are too large can reverse the polarisation's sign, as they do in iron.", "A real form can lie above another if it is made at high pressure or temperature. DFT can also misrank two forms, as r²SCAN puts rutile above anatase, and hcp Co above bcc.", "r²SCAN leaves the 4f electron of trivalent Ce at the Fermi level, which can make an insulator a metal. A partly filled 4f shell has several states in r²SCAN, and a calculation can end in one that is up to 0.1 eV per atom above the lowest.", "In our tests r²SCAN made most magnetic metals' net moments too large, a few by over half. A weak moment can be several times too large, and even a large one may not be real.", "The moment on Ce is the spin alone, without the orbital moment, which opposes the spin and is usually larger."], "caution": "Some of these results are doubtful; see the notes after them.", "values": {"magnetic_order": "ferromagnetic", "kind_of_order_is_decided_in_this_method": true, "net_moment_μB_per_formula_unit": 2.01, "magnetisation_T": 0.22, "site_moments_μB": {"Ce": 0.94, "Ni": -0.16}, "spin_polarisation_at_fermi_level_percent": 76, "with_spin_orbit": {"sizes_of_spin_moments_μB": {"Ce": 0.91, "Ni": 0.16}, "net_spin_moment_μB_per_formula_unit": 1.95}, "without_it_on_the_same_k_points": {"sizes_of_spin_moments_μB": {"Ce": 0.93, "Ni": 0.16}, "net_spin_moment_μB_per_formula_unit": 1.99}, "list_of_orders": [{"order": "parallel spins", "energy_meV_per_magnetic_atom": 0}, {"order": "spins opposed in none of the Ce–Ce pairs at 3.32 Å, half at 3.70 Å and none at 4.34 Å (0.1 μB on Ni)", "energy_meV_per_magnetic_atom": 11.6}, {"order": "spins opposed in none of the Ce–Ce pairs at 3.32 Å, half at 3.70 Å and none at 4.34 Å (no moment on Ni)", "energy_meV_per_magnetic_atom": 12.0}]}, "structure": {"cell": {"a": 4.349, "b": 5.735, "c": 8.469}, "sites": [["Ce", "4i", 0, 0, 0.3], ["Ni", "4g", 0, 0.2863, 0], ["Sn", "2b", 0, 0.5, 0.5]], "relaxed_in": "r²SCAN", "starting_structure": "a calculated one from the Materials Project"}, "measured": ["The measured magnetic order of its Ce atoms is antiferromagnetic, by magnetisation and resistivity, at low temperature (Fourgeot et al., Journal of Alloys and Compounds, 1995).", "A real order can be non-collinear, or repeat over a longer distance than any of the few arrangements that are calculated."], "ground_state": {"method": "r²SCAN", "program": "dft", "energy_above_hull_meV_per_atom": 53}, "notes_on_the_results": {"notes": ["By their coarse meshes of k-points, the list's energies can be several meV off.", "Another structure of this formula, one built by analogy with a form of Pu₂Ni₂Sn, in space group P4/mbm, lies 27 meV per atom below the crystal.", "This is the lowest state found from 18 collinear starts. The list's distances and energies, per Ce, are from rougher runs with fewer k-points, on the structure to which parallel spins first relaxed. With the two compared states relaxed and with the full k-points, the best other state lies 10.9 meV per Ce higher. The list leaves out further states, from +13.4 up."]}}